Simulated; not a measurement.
{"subject": "A step of wet etching: the Ge–H bond of GeH₂(GeH₃)–H, attacked in water by H₂O₂ with HF, as an oxidant, with 3 further water molecules", "context": "The cluster is a free molecule that stands for one site of germanium, with no lattice to hold it. The etchant is met in mixtures of HF and H₂O₂. Clusters and etchants are crossed systematically, so this needn't be a workable etch, and one step's rate isn't a film's etch rate.", "cluster_smiles": "[GeH3][GeH2:1][H:2]", "etchant_smiles": "[OH:3][OH:4].F", "numbered_atoms": "1 is the centre, 2 leaves it, and 3 or an atom like it attacks, and parts from 4. Protons on N, O, S and halogens are free to move, so the names are of the starting forms.", "total_charge": 0, "method": {"search": "A learned potential (OrbMol-v2), with a correction for the solvent that we fitted to DFT, searched at random for the complexes, intermediates and saddles, with protons passing directly or by way of the other molecules. It kept only paths on which the named etchant breaks the named bond, though a water may bind the centre too, and which leave the cluster's other bonds whole. So an attack by another of the molecules, on another bond or on a capping group may be faster. Most of that search ran on a quicker network that we taught to copy the potential, which then refined the lowest. All structures are closed shells, so no path by way of radicals, or of the solid's own electrons and holes, was searched.", "structures_and_vibrations": "B3LYP-D4 in PySCF, in a C-PCM continuum of water with SMD's radii (but at least 2 Å for metals), then converged the lowest candidates, followed each saddle downhill to both its ends by relaxations in short steps, and gave the vibrations, by differences of its forces. Its basis is def2-SVP on H to F, and def2-TZVP on heavier atoms without the main groups' f functions, with diffuse functions on N, chalcogens and halogens. Every structure, vibration and energy here is from DFT or beyond. ", "energies": "Final energies are single points by PySCF, in the def2-TZVPD basis with density fitting, in SMD's continuum of water at 25 °C, with SMD18's radii for Br and I and at least 2 Å for each metal. Elements past Kr have def2's scalar-relativistic core potentials, and there is no other relativity, no spin–orbit coupling and no counterpoise correction. The second continuum is C-PCM, with 1.2 times the van der Waals radii (1.32 Å for H, and at least 2.4 Å for metals) and no surface tensions. The values in a vacuum are on the same structures. There most ions with two or more negative charges don't bind their last electrons, which only the basis holds in. CCSD(T) is a composite estimate of its basis limit in a vacuum, with ωB97M-V's solvation energy added: Hartree–Fock in quadruple zeta, MP2's correlation extrapolated from triple and quadruple zeta (both by PySCF), and Psi4's DLPNO-CCSD(T) less its local MP2 in triple zeta, with its normal cut-offs, but for a tight one on pairs and looser ones on triples. The bases are jun-cc-pV(n+d)Z for H, B to F and Al to Cl, cc-pwCVnZ for the d block, and aug-cc-pwCVnZ less its highest diffuse shell for the heavier p block, with core potentials from Cu on. The d block's outer cores and the heavier p block's d shells are correlated, and other cores are frozen. On 14 small reactions of ours, the local approximation was 0.014 eV (0.6% of their mean size) from canonical CCSD(T) on average, and at most 0.04 eV (3%), and bound every complex a little too weakly.", "charges_and_bond_orders": "Charges, Wiberg's bond orders (both in intrinsic atomic orbitals) and frontier levels are ωB97M-V's in SMD. Atoms are numbered by their lines in that point's own structure, and angles are in degrees.", "free_energies": "A free energy adds to each method's energy the zero-point and thermal terms of a rigid rotor and harmonic oscillator, with Grimme's free-rotor entropy for soft modes, at 1 mol/L. Each state is the lowest arrangement that was found for it, with no symmetry number or entropy of conformers, so values are for one bond. Changes of conformer and of hydrogen bonds, the moves of protons away from an intermediate's centre or within the reactants' and products' complexes, and a metal's uptake of water are all taken to be fast.", "barriers_and_rates": "The barrier is the largest rise in free energy along the path, from the separate reactants, their complex, or any intermediate that is reached before that rise's top. B3LYP-D4, with estimated thermal terms, judges which minima off the path are so reached. But where such a minimum seemed deep enough to raise the barrier, and its way in lay within about 30 kJ/mol of that top, ωB97M-V at 25 °C settles it for all methods. Every method's barrier is along the path that is lowest by ωB97M-V, which needn't be its own lowest. Rates are Eyring's, with no tunnelling or recrossing. The continuum is that of pure water at 25 °C at every temperature, which is a rough stand-in for a hot or concentrated bath, and its own entropy is counted in the energy. Bringing molecules together costs a gas's entropy here, so a barrier from the separate reactants probably grows too fast with temperature, by roughly 15 kJ/mol in 100 K, and these rates give no reliable activation energy."}, "known_errors": "These calculations missed their check against measurements, in every method. On 31 measured rates of molecules in water, ωB97M-V's barriers are 13 kJ/mol (17%) off on average, which is over a hundredfold in rate. It orders 49 of 53 clearly different pairs of molecules' rates rightly, but its differences are about as far off as the measured ones are large. Against 19 etch rates of Si, Ge and their compounds, each taken as one site's barrier, it's 27 kJ/mol (30%) off, and orders only 16 of 21 clear pairs rightly, so it doesn't predict selectivities. Its 22 activation energies are 30 kJ/mol (51%) too low on average. No molecule tested an oxidation, fluoride's attack on Si, or any bond of Si or Ge but Si–O, and nothing tested HfO₂, ZrO₂, a low-k film or any III–V compound but AlN. For bonds of Ge, ωB97M-V rightly makes SiGe slower than Si in TMAH, but with a barrier 40 kJ/mol (46%) too high. That of Ge in H₂O₂ is 57 (83%) too high, which wrongly makes it slower than Si there, though it really etches far faster. In our oxidations by peroxides, ωB97M-V is on average 14 kJ/mol (about 12% of the barrier) above CCSD(T) at 100 highest saddles whose O–O is over 1.7 Å, by up to 49, but on average level with it at 292 shorter ones. So a barrier with a long O–O is probably too high, and its choice between two mechanisms with unlike O–O lengths is unreliable. The products' complex is the lowest oxidised form that was found, which may lie further steps beyond the last saddle. In our own tests, three new searches in place of the one, with an earlier and less thorough way of following them up, moved 102 barriers by 4 kJ/mol (6%) on average, 13 of them by over 10, and by at most 26. Converging and vibrating the structures again in a triple-zeta basis on every atom moved 21 smaller cases' barriers by 1.2 kJ/mol (1.4%) on average, and by at most 4. The forces leave out the grid's response. Adding it, on a finer grid, moved 34 structures' free energies by 0.3 kJ/mol on average (0.4% of a typical barrier), and by at most 3.", "separate_reactants": {"about": "The zero of every level is the cluster alone at 1 mol/L, and the etchant together with its waters at 1 mol/L, each in the continuum. That leaves out the coming together of HF and H₂O₂ from a dilute bath, whose free energy is +10 kJ/mol by ωB97M-V at 1 mol/L, from three waters round each.", "cluster": {"centre": "Ge2", "centre's_charge": 0.27, "centre's_neighbours": [{"atoms": "Ge2–H6", "group": "H, which leaves", "length_ang": 1.543, "bond_order": 0.97, "charge": -0.09}, {"atoms": "Ge2–Ge1", "group": "GeH₃", "length_ang": 2.433, "bond_order": 1.0, "charge": 0.27, "angle_from_the_leaving_atom": 111}, {"atoms": "Ge2–H7", "group": "H", "length_ang": 1.543, "bond_order": 0.97, "charge": -0.09, "angle_from_the_leaving_atom": 108}, {"atoms": "Ge2–H8", "group": "H", "length_ang": 1.543, "bond_order": 0.97, "charge": -0.09, "angle_from_the_leaving_atom": 108}], "highest_filled_eV": -9.832, "lowest_empty_eV": 1.434}, "etchant_with_its_waters": {"molecules": "H₂O₂ + HF + 3 H₂O", "highest_filled_eV": -10.851}}, "mechanism": "oxidation in one step", "lowest_path_found": [{"point": "the reactants' complex", "molecules": "Ge₂H₆ + H₂O₂ + HF + 3 H₂O", "free_energy_at_25_C_kJ_per_mol": {"ωB97M-V": 23.5, "PBE0-D3(BJ)": 19.1, "r²SCAN-D4": 23.6, "LC-ωPBE-D3(BJ)": 19.5, "ωB97M-V in C-PCM": 39.1}, "energy_without_thermal_terms_by_ωB97M-V_kJ_per_mol": -16.2, "centre": "Ge2", "centre's_charge": 0.26, "centre's_neighbours": [{"atoms": "Ge2–H3", "group": "H, which leaves", "length_ang": 1.543, "bond_order": 0.97, "charge": -0.08}, {"atoms": "Ge2–Ge1", "group": "GeH₃", "length_ang": 2.434, "bond_order": 1.0, "charge": 0.27, "angle_from_the_leaving_atom": 110}, {"atoms": "Ge2–H13", "group": "H", "length_ang": 1.543, "bond_order": 0.97, "charge": -0.09, "angle_from_the_leaving_atom": 108}, {"atoms": "Ge2–H14", "group": "H", "length_ang": 1.542, "bond_order": 0.97, "charge": -0.09, "angle_from_the_leaving_atom": 108}]}, {"point": "saddle 1", "what": "Between the two ends of its descents, Ge2–O4 forms, H3–O4 forms, Ge2–H3 breaks, O4–O5 breaks and H17 moves from F6 to O5.", "unstable_mode_per_cm": "980i", "that_mode_mostly_changes": ["H3–O4", "O5–H17", "F6–H17", "Ge2–H3"], "free_energy_at_25_C_kJ_per_mol": {"ωB97M-V": 152.0, "PBE0-D3(BJ)": 120.0, "r²SCAN-D4": 84.4, "LC-ωPBE-D3(BJ)": 170.9, "ωB97M-V in C-PCM": 167.0}, "energy_without_thermal_terms_by_ωB97M-V_kJ_per_mol": 113.0, "centre": "Ge2", "centre's_charge": 0.34, "centre's_neighbours": [{"atoms": "Ge2–H3", "group": "H, which leaves", "length_ang": 1.644, "bond_order": 0.65, "charge": 0.01}, {"atoms": "Ge2–Ge1", "group": "GeH₃", "length_ang": 2.434, "bond_order": 0.99, "charge": 0.29, "angle_from_the_leaving_atom": 107}, {"atoms": "Ge2–O4", "group": "OH(O)", "length_ang": 2.989, "bond_order": 0.12, "charge": -0.42, "hydrogen_bonds_accepted": 0, "angle_from_the_leaving_atom": 8}, {"atoms": "Ge2–H13", "group": "H", "length_ang": 1.542, "bond_order": 0.96, "charge": -0.07, "angle_from_the_leaving_atom": 103}, {"atoms": "Ge2–H14", "group": "H", "length_ang": 1.541, "bond_order": 0.96, "charge": -0.07, "angle_from_the_leaving_atom": 105}], "other_changing_bonds": [{"atoms": "H3–O4", "length_ang": 1.381, "bond_order": 0.28}, {"atoms": "O4–O5", "length_ang": 1.75, "bond_order": 0.65}, {"atoms": "O5–H17", "length_ang": 1.196, "bond_order": 0.43}, {"atoms": "F6–H17", "length_ang": 1.154, "bond_order": 0.4}]}, {"point": "the products' complex", "molecules": "Ge₂H₆O + HF + 4 H₂O", "free_energy_at_25_C_kJ_per_mol": {"ωB97M-V": -342.6, "PBE0-D3(BJ)": -343.2, "r²SCAN-D4": -341.6, "LC-ωPBE-D3(BJ)": -345.5, "ωB97M-V in C-PCM": -329.2}, "energy_without_thermal_terms_by_ωB97M-V_kJ_per_mol": -397.0, "centre": "Ge2", "centre's_charge": 0.69, "centre's_neighbours": [{"atoms": "Ge2–H3", "group": "H(O), which leaves", "length_ang": 2.394, "bond_order": 0, "charge": 0.41}, {"atoms": "Ge2–Ge1", "group": "GeH₃", "length_ang": 2.437, "bond_order": 0.97, "charge": 0.27}, {"atoms": "Ge2–O4", "group": "OH", "length_ang": 1.855, "bond_order": 0.69, "charge": -0.81, "hydrogen_bonds_accepted": 2}, {"atoms": "Ge2–H13", "group": "H", "length_ang": 1.541, "bond_order": 0.95, "charge": -0.09}, {"atoms": "Ge2–H14", "group": "H", "length_ang": 1.536, "bond_order": 0.95, "charge": -0.09}], "imaginary_modes_counted_as_real_per_cm": ["20i"]}], "barrier": {"at_25_C_kJ_per_mol": {"ωB97M-V": 152.0, "PBE0-D3(BJ)": 120.0, "r²SCAN-D4": 84.4, "LC-ωPBE-D3(BJ)": 170.9, "ωB97M-V in C-PCM": 167.0}, "range_over_the_methods_kJ_per_mol": 86.5, "that_range_as_percent_of_ωB97M-V's_barrier": 57, "by_ωB97M-V_it_runs": "from the separate reactants to saddle 1", "its_parts_by_ωB97M-V_kJ_per_mol": {"energy_in_a_vacuum": 125.9, "the_continuum": -12.9, "zero_point_energy": -9.0, "thermal_enthalpy": 1.2, "minus_T_times_entropy": 46.8}, "the_same_rise_by_the_structures'_B3LYP-D4_kJ_per_mol": 111.2}, "rates": [{"celsius": 25, "barrier_by_ωB97M-V_kJ_per_mol": 152.0, "log10_of_the_rate_per_second_with_1_mol_per_L_of_etchant_with_its_parts_together": {"ωB97M-V": -13.8, "PBE0-D3(BJ)": -8.2, "r²SCAN-D4": -2.0, "LC-ωPBE-D3(BJ)": -17.2, "ωB97M-V in C-PCM": -16.5}}, {"celsius": 80, "barrier_by_ωB97M-V_kJ_per_mol": 161.1, "log10_of_the_rate_per_second_with_1_mol_per_L_of_etchant_with_its_parts_together": {"ωB97M-V": -11.0, "PBE0-D3(BJ)": -6.2, "r²SCAN-D4": -1.0, "LC-ωPBE-D3(BJ)": -13.8, "ωB97M-V in C-PCM": -13.2}}], "net_reaction": {"about": "That bond's reaction with the neutral reagent, between separate molecules in the continuum with no explicit water, each at 1 mol/L but for water, which is pure. The path's own products may differ from these, as by taking up water. Against eight measured equilibria, ωB97M-V's net reactions are 28 kJ/mol (109%) too favourable for the four in which HF replaces a borate's OH, and 6 (47%) off on average for the rest.", "smiles": "OO + [GeH3][GeH3] >> O + [OH][GeH2][GeH3]", "free_energy_at_25_C_kJ_per_mol": {"ωB97M-V": -353.4, "PBE0-D3(BJ)": -348.7, "r²SCAN-D4": -349.3, "LC-ωPBE-D3(BJ)": -354.0, "CCSD(T)": -363.0, "ωB97M-V in C-PCM": -345.1}, "energy_without_thermal_terms_by_ωB97M-V_kJ_per_mol": -370.2}, "starts_in_the_search": 8317, "doubts": ["Some of these results are doubtful; see the notes after them."], "series": ["Ge–H, with H or GeH₃ on the centre, in which what changes is the number of GeH₃ groups on the centre", "Ge(GeH₃)–H, with H or OH on the centre, in which what changes is the number of OH groups on the centre", "Ge(GeH₃)–H, with H or F on the centre, in which what changes is the number of F groups on the centre", "GeH₂(GeH₃)–H with each etchant"], "structures_ang": {"the separate cluster": ["Ge -0.333 -0.964 0.664", "Ge 0.333 0.964 -0.664", "H 0.904 -1.778 1.098", "H -1.261 -1.890 -0.148", "H -1.086 -0.516 1.933", "H -0.903 1.782 -1.091", "H 1.267 1.886 0.146", "H 1.079 0.516 -1.937"], "the reactants' complex": ["Ge 2.673 -0.463 1.765", "Ge 1.432 1.472 0.966", "H 1.511 2.623 1.990", "O -1.650 -1.894 0.339", "O -1.251 -1.594 1.688", "F -2.139 1.575 -2.064", "O 0.475 -1.519 -1.393", "O 0.088 0.835 -2.554", "O -3.394 0.021 -0.215", "H 4.132 -0.082 2.086", "H 2.697 -1.581 0.700", "H 2.024 -1.035 3.042", "H 2.006 1.977 -0.374", "H -0.054 1.116 0.753", "H 1.281 -1.520 -0.852", "H -2.328 -1.177 0.139", "H -0.533 -0.945 1.567", "H 0.261 -0.045 -2.101", "H -0.261 -1.672 -0.754", "H 0.731 1.454 -2.169", "H -1.170 1.260 -2.263", "H -3.572 0.569 0.565", "H -2.959 0.624 -0.859"], "saddle 1": ["Ge 0.090 1.593 2.596", "Ge -1.565 -0.186 2.451", "H -1.129 -1.157 1.198", "O -0.595 -1.603 0.005", "O 0.105 -2.310 -1.434", "F 2.337 -1.590 -1.278", "O -1.123 -0.649 -3.165", "O -0.409 0.873 -0.999", "O 2.263 0.997 -0.687", "H 1.497 1.004 2.388", "H -0.193 2.651 1.515", "H 0.011 2.250 3.988", "H -1.586 -1.153 3.652", "H -2.994 0.282 2.117", "H 0.564 1.049 -0.881", "H -0.354 -1.778 -2.148", "H 1.239 -1.936 -1.361", "H -0.925 0.093 -2.549", "H -0.618 -0.458 -3.970", "H -0.870 1.558 -0.492", "H -0.545 -0.654 -0.343", "H 2.375 0.030 -0.868", "H 2.425 1.096 0.265"], "the products' complex": ["Ge 0.692 -0.124 -3.086", "Ge 0.876 1.466 -1.249", "H -1.383 2.088 -0.759", "O -0.744 1.486 -0.345", "O -0.632 1.191 2.413", "F -2.645 -0.807 2.250", "O -1.747 -1.011 0.041", "O 0.635 -2.219 0.367", "O 1.503 -0.545 2.348", "H 0.871 -1.567 -2.576", "H -0.698 0.013 -3.735", "H 1.777 0.172 -4.140", "H 1.112 2.922 -1.697", "H 1.859 1.060 -0.140", "H -0.682 1.405 1.453", "H -1.372 0.569 2.548", "H -2.270 -0.923 1.280", "H -1.449 -0.090 -0.177", "H -0.892 -1.520 0.127", "H 1.136 -2.022 -0.441", "H 1.021 -1.626 1.063", "H 2.268 -0.031 2.050", "H 0.763 0.113 2.404"]}, "notes_on_the_results": {"doubts": ["The structures' own method gives a barrier 41 kJ/mol lower, so ωB97M-V's own saddle may lie elsewhere."]}, "run_times": ["search by a learned potential (OrbMol-v2) plus a model of solvation, 2 runs (15 to 23 atoms): 381 to 1,048 s each on 16 vCPUs (AMD EPYC, Intel Xeon).", "convergence of saddles, with the descents to their ends, by B3LYP-D4 in C-PCM water, in PySCF (23 atoms): 727 s on 8 vCPUs (AMD EPYC).", "relaxation of the lowest candidates by B3LYP-D4 in C-PCM water, in PySCF, 2 runs (23 atoms): 319 to 425 s each on 8 vCPUs (AMD EPYC).", "vibrations by B3LYP-D4 in C-PCM water, in PySCF, 3 runs (23 atoms): 597 to 727 s each on 16 vCPUs (AMD EPYC, Intel Xeon).", "search by a learned potential (OrbMol-v2) plus a model of solvation, 4 runs (3 to 9 atoms): 10 to 60 s each on 4 vCPUs (AMD EPYC).", "relaxation of the lowest candidates by B3LYP-D4 in C-PCM water, in PySCF, 5 runs (3 to 15 atoms): 17 to 128 s each on 4 vCPUs (AMD EPYC).", "vibrations by B3LYP-D4 in C-PCM water, in PySCF, 5 runs (3 to 15 atoms): 7 to 336 s each on 4 vCPUs (AMD EPYC).", "def2-TZVPD single points in PySCF, in four functionals in SMD water, and in ωB97M-V also in C-PCM and a vacuum, 8 runs (3 to 23 atoms): 18 to 846 s each on 4 vCPUs (AMD EPYC)."]}